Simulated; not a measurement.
{"formula": "Ag5Ga2Al2", "space_group": "C2/m", "property": "Bader charges", "method": {"name": "r²SCAN, with Bader's analysis of the density", "program": "our DFT code", "known_error": "In our tests on over 100 crystals, our DFT code's and VASP's mean charges of an element differed by 0.01 e in the median, and by about 0.3 e at most, in perchlorates, where our DFT code's match a calculation with all the electrons."}, "notes": ["Sites are numbered by element in the order of the structure's list, and are given only where an element's atoms differ by 0.05 e or more.", "A Bader charge is not an oxidation state: in a salt it's usually smaller, and in an alloy it also counts how the atoms share the space.", "Our own script averages the atoms' charges, and gives any maximum of the density on a bond between two like atoms of a non-metal or metalloid to those atoms.", "Electrons between the atoms, as in an electride, count as an atom's unless the density has a maximum there."], "structure": {"cell": {"a": 14.082, "b": 2.946, "c": 7.581, "beta": 103.48}, "sites": [["Ag", "2a", 0, 0, 0], ["Ag", "4i", 0.1485, 0, 0.535], ["Ag", "4i", 0.3382, 0, 0.7838], ["Ga", "4i", 0.1722, 0, 0.9009], ["Al", "4i", 0.4882, 0, 0.3151]], "relaxed_in": "r²SCAN", "starting_structure": "a calculated one from the Alexandria database"}, "values": {"mean_charges_e": {"Ag": -0.31, "Ga": -0.01, "Al": 0.77}, "charges_of_unlike_sites_e": {"Ag1": -0.41, "Ag2": -0.34, "Ag3": -0.22}, "mean_basin_volumes_Å3": {"Ag": 18.8, "Ga": 16.4, "Al": 12.9}}, "ground_state": {"method": "r²SCAN", "program": "our DFT code", "energy_above_hull_meV_per_atom": 89, "magnetic_order": "none"}, "run_times": {"this_property": ["Our DFT code, r²SCAN single point with Bader charges (9 atoms, 648 k-points): 11 s on 16 vCPUs (AMD EPYC)."]}}